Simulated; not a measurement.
{"formula": "Cu2CdSiTeS3", "space_group": "Cm", "property": "Pockels effect", "method": {"name": "r²SCAN perturbation theory for χ⁽²⁾, the Raman tensors, the Born charges and the vibrations at Γ, in a clamped cell at 0 K and at low optical frequency", "program": "The DFT code, with our own scripts for combining those by Veithen, Gonze and Ghosez's formula", "known_error": "In our tests on three crystals whose gaps in r²SCAN are under 1.5 eV, CdSe's r was 0.9 times the measured one, GaAs's 1.4 times, and CuCl's had the wrong sign."}, "notes": ["r is in Voigt's notation, with x along a, y along b and z normal to both. Symmetry gives the entries that aren't listed, and all change sign in the inverted crystal.", "Each largest value is over all polarisations of the light and directions of the field. The field's sense, which isn't given, is the one that makes r positive, and its parts' signs follow that.", "A field E changes the refractive index n by −n³rE/2.", "Copper's filled 3d levels lie too high in r²SCAN, which often makes the gap far too narrow, so the electrons' response may be several times too large.", "The electrons' and the ions' parts are given for the six largest entries only.", "The values leave out spin–orbit coupling.", "The remaining notes are on the crystal's structure and ground state.", "r²SCAN puts Cu's and Ag's filled d levels too high, so such a compound's gap is typically 0.6 to 1.1 eV too narrow, and can close."], "structure": {"cell": {"a": 7.997, "b": 7.938, "c": 6.551, "beta": 125.76}, "sites": [["Cu", "4b", 0, 0.2243, 0], ["Cd", "2a", 0.4897, 0, 0.4568], ["Si", "2a", 0.9613, 0, 0.4619], ["Te", "2a", 0.3454, 0, 0.7517], ["S", "2a", 0.8821, 0, 0.7249], ["S", "4b", 0.3495, 0.2834, 0.2149]], "relaxed_in": "r²SCAN", "starting_structure": "a calculated one from the Open Quantum Materials Database"}, "values": {"largest_r_pm_per_V": 4.96, "largest_n3r_pm_per_V": 114, "largest_n3r_over_the_permittivity_along_the_field_pm_per_V": 10.7, "of_the_largest_r": {"light_polarised": "at θ = 50° from z and φ = 0° from x", "field": "at θ = 58° from z and φ = 0° from x", "electrons_part_pm_per_V": 3.72, "ions_part_pm_per_V": 1.24, "clamped_permittivity_along_the_field": 10.6, "vibrations_that_give_most": [{"frequency_cm-1": 245, "part_pm_per_V": 1.3, "kinetic_energy": "73% on S, 13% on Cu and 11% on Te"}, {"frequency_cm-1": 322, "part_pm_per_V": -0.34, "kinetic_energy": "72% on S and 22% on Si"}]}, "r_pm_per_V": {"r51": -2.82, "r13": -2.05, "r11": -1.62, "r31": -1.19, "r53": -1.14, "r33": -0.7, "r42": 0.65, "r21": -0.6, "r62": -0.44, "r23": 0.36}, "electrons_parts_pm_per_V": {"r51": -1.9, "r13": -1.89, "r11": -1.15, "r31": -0.82, "r53": -0.83, "r33": -1.14}, "ions_parts_pm_per_V": {"r51": -0.92, "r13": -0.15, "r11": -0.47, "r31": -0.37, "r53": -0.31, "r33": 0.45}, "refractive_indices_for_light_polarised": {"along b": 2.733, "at θ = 42° from z and φ = 180° from x": 2.771, "at θ = 48° from z and φ = 0° from x": 2.841}}, "ground_state": {"method": "r²SCAN", "program": "dft", "energy_above_hull_meV_per_atom": 58, "magnetic_order": "none"}, "notes_on_the_results": {"notes": ["The electrons' response keeps r²SCAN's own gap, which is about 1.0 eV on its k-mesh, though a mesh can miss the band edges. The cell is clamped, as above its acoustic resonances, so the part that a piezoelectric strain adds is left out.", "The product n³r is largest for about the same light and field as r.", "The ratio of n³r to the clamped permittivity along the field is largest for about the same light and field as r."]}, "run_times": {"this_property": ["r²SCAN DFPT Raman tensors and χ⁽²⁾ with their ground state (8 atoms, 4×4×4 k-mesh, 800-point k-mesh for the density and further k-points of its own for the field's response): 8.5 min on 16 vCPUs (AMD EPYC).", "r²SCAN DFPT Γ-point phonons, permittivity and Born charges with their ground state (8 atoms, 128 k-points, 432-point k-mesh for the density and further k-points of its own for the field's response): 1.8 min on 16 vCPUs (AMD EPYC).", "Together these used 2.7 vCPU-hours."]}}